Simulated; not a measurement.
{"formula": "Cr2V4S9", "space_group": "C2/c", "property": "band gap", "method": {"name": "HSE06, without phonons or spin–orbit coupling", "program": "dft", "known_error": "In our tests on 44 magnetic insulators of 3d metals, HSE06 missed the measured gap, mostly an edge of absorption, by 0.7 eV on average, and was usually too wide."}, "notes": ["HSE06 can open a false gap in a magnetic chalcogenide, pnictide or intermetallic compound of V, Cr, Fe, Co or Ni that is really a metal, or make a real gap far too wide: in one of our tests three times the measured one.", "The remaining notes are on the crystal's structure and ground state.", "Without a U, r²SCAN can turn an insulating sulfide or selenide with moments into a metal, as r²SCAN did GaV₄S₈ in our tests, though most such metals had no gap in HSE06 either.", "r²SCAN can give a metal moments that are too large, or that the real one lacks, and can choose the wrong order."], "values": {"band_gap_eV": 0.43, "gap_type": "direct", "valence_top_at": "Γ", "conduction_bottom_at": "Γ", "least_direct_gap_eV": 0.43}, "structure": {"cell": {"a": 10.576, "b": 5.986, "c": 16.33, "beta": 90.5}, "sites": [["Cr", "8f", 0.0018, 0.0043, 0.1558], ["V", "8f", 0.164, 0.5005, 0.1749], ["V", "8f", 0.1722, 0.4848, 0.9936], ["S", "4e", 0, 0.6876, 0.25], ["S", "8f", 0.0068, 0.3433, 0.0805], ["S", "8f", 0.1554, 0.1607, 0.2527], ["S", "8f", 0.1673, 0.1807, 0.5835], ["S", "8f", 0.1749, 0.1615, 0.9111]], "relaxed_in": "r²SCAN", "starting_structure": "a calculated one from the Alexandria database"}, "ground_state": {"method": "r²SCAN", "program": "dft", "energy_above_hull_meV_per_atom": 37, "band_gap_eV": 0.0, "magnetic_order": "ferromagnetic"}, "notes_on_the_results": {"notes": ["Both edges belong to the majority spin."]}, "run_times": {"this_property": ["HSE06 single point with band energies, 3 runs (30 atoms, 30 k-points, spin-polarised): from 3.9 min to 7.4 min (both of those: bands at 14 k-points) on 32 vCPUs (Intel Xeon), summing to 15 min.", "PBEsol+U single point, 6 runs (30 atoms, 9 k-points, spin-polarised): 29 to 54 s each on 4 vCPUs (Intel Xeon), summing to 3.9 min.", "PBEsol+U search for the lowest filling of the orbitals (30 atoms, 9 k-points, spin-polarised, light settings): 7.5 min on 4 vCPUs (Intel Xeon).", "Together these used 8.9 vCPU-hours."]}}